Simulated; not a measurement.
{"formula": "Ti2Co5ZnB2", "space_group": "P4/mbm", "property": "plasma frequency and Fermi velocity", "method": {"name": "r²SCAN", "program": "The DFT code and BoltzTraP2 26.3.1", "known_error": "In our tests on 28 metals, its plasma frequencies missed the measured ones by 13% in the median and were mostly too high, most of all in the magnets Fe and FeSn, at 1.7 and 2.6 times the measured."}, "notes": ["BoltzTraP2 interpolated the bands from 1152 irreducible k-points. The sums over the Fermi surface are at 300 K, without spin–orbit coupling. The plasma frequency is Drude's, unscreened. All electrons are taken to have one mean free path λ, which isn't calculated. Correlations that make electrons heavier are left out.", "These are the figures of the magnetic order that is given, and can change much with that order.", "The remaining notes are on the crystal's structure and ground state.", "r²SCAN puts the magnetic metals Cr, Fe and Co too low in energy beside many of their compounds, so one that has been made can seem unstable, most of all where that element is among its competing phases."], "caution": "Some of these results are doubtful; see the notes after them.", "structure": {"cell": {"a": 8.431, "c": 2.931}, "sites": [["Ti", "4g", 0.1756, 0.6756, 0], ["Co", "2c", 0, 0.5, 0.5], ["Co", "8j", 0.0702, 0.2205, 0.5], ["Zn", "2a", 0, 0, 0], ["B", "4g", 0.3789, 0.8789, 0]], "relaxed_in": "r²SCAN", "starting_structure": "a calculated one from the Alexandria database"}, "values": {"plasma_frequency_eV": 2.37, "rms_fermi_velocity_1e5_m_per_s": 2.84, "resistivity_times_mean_free_path_1e-16_ohm_m2": 28.0, "lowest_plasma_frequency_eV": 0.95, "highest_plasma_frequency_eV": 3.88, "resistivity_times_mean_free_path_along_best_axis_1e-16_ohm_m2": 11.2, "resistivity_times_mean_free_path_along_worst_axis_1e-16_ohm_m2": 113}, "ground_state": {"method": "r²SCAN", "program": "dft", "energy_above_hull_meV_per_atom": 20, "magnetic_order": "antiferromagnetic"}, "notes_on_the_results": {"notes": ["The plasma frequency is 0.95 eV in the ab plane and 3.88 along c, with a root mean square of 2.37. On their own k-mesh, these sums have 0.28 states per eV and atom at the Fermi level.", "The resistivity times λ is 113 × 10⁻¹⁶ Ω m² in the ab plane and 11.2 along c, with a harmonic mean of 28.0.", "Its free electrons move almost only along one direction. Such a metal often opens a gap by a Peierls distortion, which needs a larger cell or less symmetry than the relaxation allows.", "The remaining notes are on the crystal's structure and ground state.", "DFT often gives a metal weak moments that the real one lacks, so this one's may not be real."]}, "run_times": {"this_property": ["r²SCAN single point with band energies, 11 runs (20 atoms, 396 k-points, spin-polarised): from 52 s (bands at 288 k-points) to 3.6 min (bands at 320 k-points) on 16 vCPUs, summing to 20 min.", "BoltzTraP2, band interpolation and Boltzmann transport, 4 runs (20 atoms, 24 bands): from 4 s (78 irreducible k-points) to 12 s (1,152 irreducible k-points) on 4 vCPUs (Intel Xeon), summing to 27 s.", "Together these used 5.3 vCPU-hours."]}}